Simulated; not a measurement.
{"formula": "V3TeBr4Cl3", "space_group": "P1", "property": "Bader charges", "method": {"name": "r²SCAN+U+rVV10 (U = 1 eV on V), with Bader's analysis of the density", "program": "our DFT code", "known_error": "In our tests on over 100 crystals, our DFT code's and VASP's mean charges of an element differed by 0.01 e in the median, and by about 0.3 e at most, in perchlorates, where our DFT code's match a calculation with all the electrons."}, "notes": ["Sites are numbered by element in the order of the structure's list, and are given only where an element's atoms differ by 0.05 e or more.", "A Bader charge is not an oxidation state: in a salt it's usually smaller, and in an alloy it also counts how the atoms share the space.", "Our own script averages the atoms' charges, and gives any maximum of the density on a bond between two like atoms of a non-metal or metalloid to those atoms.", "The values leave out spin–orbit coupling.", "The remaining notes are on the crystal's structure and ground state.", "In our tests on five chlorides and bromides, the gap in r²SCAN with a U was up to 1.5 eV too narrow.", "r²SCAN+U+rVV10 can choose the wrong magnetic order, or give one to a crystal that really has none.", "With a U, an order of the d orbitals can distort a crystal far more than it really does."], "values": {"mean_charges_e": {"V": 1.55, "Te": -0.52, "Br": -0.56, "Cl": -0.63}, "charges_of_unlike_sites_e": {"V1": 1.58, "V2": 1.51, "V3": 1.57, "Br1": -0.6, "Br2": -0.56, "Br3": -0.55, "Br4": -0.54}, "mean_basin_volumes_Å3": {"V": 10.4, "Te": 37.0, "Br": 32.8, "Cl": 29.0}}, "structure": {"cell": {"a": 6.206, "b": 7.22, "c": 7.38, "alpha": 60.82, "beta": 88.8, "gamma": 89.53}, "sites": [["V", "1a", 0, 0, 0], ["V", "1a", 0.0019, 0.5332, 0.0004], ["V", "1a", 0.9934, 0.5165, 0.494], ["Te", "1a", 0.7112, 0.6727, 0.1749], ["Br", "1a", 0.247, 0.3473, 0.8307], ["Br", "1a", 0.7755, 0.6796, 0.6676], ["Br", "1a", 0.7757, 0.186, 0.151], ["Br", "1a", 0.7773, 0.1778, 0.6743], ["Cl", "1a", 0.2025, 0.8385, 0.3127], ["Cl", "1a", 0.2065, 0.3719, 0.3221], ["Cl", "1a", 0.223, 0.8431, 0.8466]], "relaxed_in": "r²SCAN+U+rVV10 (U = 1 eV on V)", "starting_structure": "a calculated one, made by putting other elements into a structure from the Materials Project or the Crystallography Open Database and relaxing it with the learned potential PET-OMat"}, "ground_state": {"method": "r²SCAN+U+rVV10", "program": "our DFT code", "energy_above_hull_meV_per_atom": 137, "magnetic_order": "ferromagnetic"}, "notes_on_the_results": {"notes": ["The remaining notes are on the crystal's structure and ground state.", "The crystal's relaxation began in space group P3m1 with 11 atoms in the primitive cell, and didn't keep that symmetry."]}, "run_times": {"this_property": ["Our DFT code, r²SCAN+U+rVV10 single point with Bader charges (22 atoms, 72 k-points, spin-polarised): 4.2 min on 16 vCPUs (Intel Xeon)."]}}